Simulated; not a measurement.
{"formula": "Na2LiHgCl5", "space_group": "Cmc2_1", "property": "orbital make-up of the electronic states", "method": {"name": "r²SCAN+rVV10, with Löwdin's projections of the states", "program": "our DFT code", "known_error": "In our tests on 61 crystals, our DFT code and VASP agreed within 0.05 eV on a centre and 1 point on a share nine times in ten, but another choice of orbitals often changes a share by 10 to 60% of itself, and typically moves a centre by 0.1 eV, or by 0.3 for an early metal's d and 0.7 for a metal's p."}, "notes": ["Our DFT code projects the states on free atoms' orbitals, made orthogonal by Löwdin's method, and our own script averages over energy, so counts and shares are approximate.", "A shell's centre is the mean energy of the middle 80% of its filled states, over all its element's atoms, and its marks are the means around their 10% and 90% points. Its count includes its share of the bonds, so a formally empty shell has one too.", "Energies are from the valence-band top, and states are counted down to −17 eV. A shell may have gaps between its marks, so its centre is a mean and needn't be a level. Weight in a distant band can pull a mark far out, and the centre too.", "The shares of the highest filled and the lowest empty state are means over any states that are degenerate with them. Those within 0.3 eV can differ, since a flatter band nearby can outweigh that state.", "These states are calculated without spin–orbit coupling, which would split Hg 5d.", "The remaining notes are on the crystal's structure and ground state.", "The gap of a halide in r²SCAN+rVV10 is typically 25 to 35% too narrow, by our tests."], "caution": "Some of these results are doubtful; see the notes after them.", "structure": {"cell": {"a": 3.904, "b": 16.168, "c": 12.789}, "sites": [["Na", "4a", 0, 0.0865, 0], ["Na", "4a", 0, 0.1274, 0.3451], ["Li", "4a", 0, 0.4439, 0.2291], ["Hg", "4a", 0, 0.2191, 0.6276], ["Cl", "4a", 0, 0.0575, 0.6268], ["Cl", "4a", 0, 0.2704, 0.9811], ["Cl", "4a", 0, 0.2969, 0.2744], ["Cl", "4a", 0, 0.3762, 0.6579], ["Cl", "4a", 0, 0.5036, 0.3915]], "relaxed_in": "r²SCAN+rVV10", "starting_structure": "a calculated one from the Alexandria database"}, "values": {"filled_shells": {"Hg 5d": {"electrons_per_atom": 10.0, "centre_eV": -5.35, "lower_mark_eV": -5.7, "upper_mark_eV": -3.3}, "Cl 3p": {"electrons_per_atom": 5.7, "centre_eV": -1.77, "lower_mark_eV": -3.5, "upper_mark_eV": -0.7}}, "shares_within_0.3_eV_of_the_valence_band_top_percent": {"Cl 3p": 86, "Hg 5d": 13, "the rest": 1}, "shares_within_0.3_eV_of_the_conduction_band_bottom_percent": {"Cl 3p": 28, "the rest": 72}, "shares_of_the_highest_filled_state_percent": {"Cl 3p": 86, "Hg 5d": 14, "the rest": 1}, "shares_of_the_lowest_empty_state_percent": {"Cl 3p": 24, "the rest": 75}}, "ground_state": {"method": "r²SCAN+rVV10", "program": "our DFT code", "energy_above_hull_meV_per_atom": 44, "magnetic_order": "none"}, "notes_on_the_results": {"notes": ["The rest of the states lies in shells that aren't named, such as most elements' outer s, or in no orbital, as between the atoms. At the conduction-band bottom it is so large that the named shells are a poor description. Most metals' empty p shells aren't projected on, so their neighbours' counts and shares take in part of that weight.", "The remaining notes are on the crystal's structure and ground state.", "The crystal's relaxation moved far from the starting structure."]}, "run_times": {"this_property": ["Our DFT code, r²SCAN+rVV10 single point with density of states (18 atoms, 147 k-points, 1,125-point k-mesh for the density of states): 84 s on 16 vCPUs (Intel Xeon)."]}}